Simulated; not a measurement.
{"formula": "(NH4)2Cu(PO3F)2·2H2O", "space_group": "C2/m", "property": "altermagnetism and spin splitting", "method": {"name": "r²SCAN+U+rVV10 (U = 3 eV on Cu)", "program": "dft", "known_error": "Its classing of a given order agreed with a second analysis for all 137 antiferromagnets in our tests, so it is as sure as the calculated order and structure."}, "notes": ["The remaining notes are on the crystal's structure and ground state.", "In our tests on ten oxides and oxychlorides of divalent Cu, the gap in r²SCAN with a U missed measured ones by 0.4 eV on average, and was from 1.0 too narrow to 0.4 too wide.", "r²SCAN+U+rVV10 can choose the wrong magnetic order, or give one to a crystal that really has none."], "structure": {"cell": {"a": 13.253, "b": 5.183, "c": 7.374, "beta": 114.52}, "sites": [["N", "4i", 0.3325, 0, 0.2267], ["H", "4i", 0.2476, 0, 0.1775], ["H", "4i", 0.3689, 0, 0.3817], ["H", "8j", 0.0247, 0.1507, 0.3568], ["H", "8j", 0.1427, 0.3418, 0.8269], ["Cu", "2a", 0, 0, 0], ["P", "4i", 0.3667, 0, 0.7749], ["O", "4i", 0.0203, 0, 0.7063], ["O", "4i", 0.4285, 0, 0.6428], ["O", "8j", 0.1207, 0.2579, 0.1018], ["F", "4i", 0.2387, 0, 0.6276]], "relaxed_in": "r²SCAN+U+rVV10 (U = 3 eV on Cu)", "starting_structure": "a measured one from the Crystallography Open Database"}, "values": {"is_altermagnet": false, "largest_spin_moment_within_a_sphere_μB": 0.79}, "ground_state": {"method": "r²SCAN+U+rVV10", "program": "dft", "energy_above_hull_meV_per_atom": 10, "magnetic_order": "antiferromagnetic"}, "notes_on_the_results": {"notes": ["In the calculated order, spins are opposed in all of the Cu–Cu pairs at 5.18 Å and in half at 7.12 Å. The real crystal's pattern can be another.", "It isn't an altermagnet, since a translation takes one spin's atoms to the other's, which makes the two spins' bands the same at every k-point. None of the orders that were searched is one."]}}